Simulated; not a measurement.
{"formula": "Sr2CaInO", "space_group": "P4/mmm", "property": "Bader charges", "method": {"name": "r²SCAN+rVV10, with Bader's analysis of the density", "program": "our DFT code", "known_error": "In our tests on over 100 crystals, our DFT code's and VASP's mean charges of an element differed by 0.01 e in the median, and by about 0.3 e at most, in perchlorates, where our DFT code's match a calculation with all the electrons."}, "notes": ["A Bader charge is not an oxidation state: in a salt it's usually smaller, and in an alloy it also counts how the atoms share the space.", "Our own script averages the atoms' charges, and gives any maximum of the density on a bond between two like atoms of a non-metal or metalloid to those atoms.", "Electrons between the atoms, as in an electride, count as an atom's unless the density has a maximum there."], "structure": {"cell": {"a": 5.282, "c": 4.681}, "sites": [["Sr", "2e", 0, 0.5, 0.5], ["Ca", "1a", 0, 0, 0], ["In", "1c", 0.5, 0.5, 0], ["O", "1b", 0, 0, 0.5]], "relaxed_in": "r²SCAN+rVV10", "starting_structure": "a calculated one from the Alexandria database"}, "values": {"mean_charges_e": {"Sr": 1.3, "Ca": 1.33, "In": -2.35, "O": -1.57}, "mean_basin_volumes_Å3": {"Sr": 20.7, "Ca": 15.9, "In": 56.1, "O": 17.2}}, "ground_state": {"method": "r²SCAN+rVV10", "program": "our DFT code", "energy_above_hull_meV_per_atom": 43, "magnetic_order": "none"}, "run_times": {"this_property": ["Our DFT code, r²SCAN+rVV10 single point with Bader charges (5 atoms, 686 k-points): 15 s on 4 vCPUs (AMD EPYC)."]}}